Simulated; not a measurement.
{"formula": "ZnRu(NH3)4(NO)(OH)Cl4", "space_group": "Cmc2_1", "property": "effective masses", "method": {"name": "r²SCAN+rVV10 without spin–orbit coupling or phonons, as the bare bands' conductivity masses, averaged over each edge's carriers at 300 K", "program": "The DFT code and BoltzTraP2 26.3.1"}, "notes": ["A carrier's mass is the harmonic mean over directions.", "The distance to the next band is the least at one k-point, among the states within 0.1 eV of the edge.", "A density-of-states mass gives the effective density of states at 300 K, and can lie under the conductivity mass where a band isn't parabolic.", "Values are capped at 50 mₑ. A heavier mass is only rough, and the interpolation's noise can make it far too light.", "Coordinates of k are in the reciprocal axes of the conventional cell.", "The remaining notes are on the crystal's structure and ground state.", "In a crystal of molecules, the gap in r²SCAN+rVV10 was typically 35 to 45% narrower than by G₀W₀ in our tests."], "caution": "Some of these results are doubtful; see the notes after them.", "structure": {"cell": {"a": 7.823, "b": 16.209, "c": 9.168}, "sites": [["Zn", "4a", 0, 0.1164, -0.0047], ["Ru", "4a", 0, 0.3889, 0.1103], ["O", "4a", 0, 0.262, 0.3307], ["O", "4a", 0, 0.4825, 0.9724], ["N", "4a", 0, 0.3094, 0.2375], ["N", "8b", 0.1907, 0.4539, 0.2236], ["N", "8b", 0.1936, 0.3382, 0.9757], ["H", "4a", 0, 0.465, 0.5232], ["H", "8b", 0.1481, 0.4783, 0.3205], ["H", "8b", 0.1511, 0.3195, 0.8759], ["H", "8b", 0.2134, 0.1185, 0.458], ["H", "8b", 0.2057, 0.0827, 0.7445], ["H", "8b", 0.2497, 0.2878, 0.0225], ["H", "8b", 0.2335, 0.5022, 0.1621], ["Cl", "4a", 0, 0.0215, 0.4475], ["Cl", "4a", 0, 0.1852, 0.7758], ["Cl", "8b", 0.2511, 0.1468, 0.1024]], "relaxed_in": "r²SCAN+rVV10", "starting_structure": "a calculated one from the Materials Project"}, "values": {"electron_mass_mₑ": "over 50", "electron_masses_by_direction_mₑ": {"along c": "over 50", "along a": "over 50", "along b": "over 50"}, "electron_density_of_states_mass_mₑ": 35, "effective_density_of_conduction_states_at_300_K_per_cm3": 5.2e+21, "conduction_bottom_at": "zone-boundary point k = (0.5, 0.5, 0)", "distance_to_the_next_conduction_band_eV": 0.0, "hole_mass_mₑ": 44, "hole_masses_by_direction_mₑ": {"along a": 37, "along c": 39, "along b": "over 50"}, "hole_density_of_states_mass_mₑ": 15, "effective_density_of_valence_states_at_300_K_per_cm3": 1.4e+21, "valence_top_at": "Γ", "distance_to_the_next_valence_band_eV": 0.0}, "ground_state": {"method": "r²SCAN+rVV10", "program": "dft", "energy_above_hull_meV_per_atom": 45, "magnetic_order": "none"}, "notes_on_the_results": {"notes": ["The conduction band comes within 0.02 eV of its bottom at Γ too.", "Electrons, whose edge lies at the zone-boundary point k = (0.5, 0.5, 0): 200 mₑ along c, 300 along a and 430 along b, with a harmonic mean of 280. Their band comes within 0.02 eV of that edge at Γ, where the gap counts as direct. Their density-of-states mass, with all bands and valleys, is 35.0 mₑ. At the edge's own wavevector, the next band lies 0.01 eV higher. Among the states within 0.1 eV of the edge, that vertical distance falls to zero.", "Holes, whose edge lies at Γ: 36.9 mₑ along a, 39.3 along c and 63 along b, with a harmonic mean of 43.8. Their density-of-states mass, with all bands and valleys, is 14.7 mₑ. At the edge's own wavevector, the next band lies 0.08 eV lower. Among the states within 0.1 eV of the edge, that vertical distance falls to zero.", "HSE06 puts the conduction bottom at zone-boundary point k = (0, 1, 0), so the electrons' masses may differ from these.", "HSE06 puts the valence top at zone-boundary point k = (0, 1, 0), so the holes' masses may differ from these.", "A check of the slopes at some points suggests that the interpolation makes the holes about 9% too heavy."], "on_the_method": {"known_error": "We have no test on crystals of molecules or on bands as narrow as its electrons' and holes', whose masses depend strongly on the functional, and whose real carriers often hop as small polarons."}}, "run_times": {"this_property": ["r²SCAN+rVV10 single point with band energies, 6 runs (52 atoms, 3×3×3 k-mesh): from 24 s (bands at 9 k-points) to 3.9 min (bands at 320 k-points) on 16 vCPUs, summing to 7.6 min.", "BoltzTraP2, band interpolation and Boltzmann transport (52 atoms, 8 bands, 62 irreducible k-points): 3 s on 4 vCPUs (Intel Xeon).", "Together these used 2.0 vCPU-hours."]}}